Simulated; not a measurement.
{"formula": "Sr3Mg4Ag4", "space_group": "Immm", "property": "orbital make-up of the electronic states", "method": {"name": "r²SCAN, with Löwdin's projections of the states", "program": "our DFT code", "known_error": "In our tests on 61 crystals, our DFT code and VASP agreed within 0.05 eV on a centre and 1 point on a share nine times in ten, but another choice of orbitals often changes a share by 10 to 60% of itself, and typically moves a centre by 0.1 eV, or by 0.3 for an early metal's d and 0.7 for a metal's p."}, "notes": ["Our DFT code projects the states on free atoms' orbitals, made orthogonal by Löwdin's method, and our own script averages over energy, so counts and shares are approximate.", "A shell's centre is the mean energy of the middle 80% of its filled states, over all its element's atoms, and its marks are the means around their 10% and 90% points. Its count includes its share of the bonds, so a formally empty shell has one too.", "Energies are from the Fermi level, and states are counted down to −12 eV. A shell may have gaps between its marks, so its centre is a mean and needn't be a level. Weight in a distant band can pull a mark far out, and the centre too.", "Densities of states are of both spins, and are converged to about 5%, except beside narrow peaks and in dips. Those at the Fermi level are averaged over about 0.1 eV, so beside a steep edge they take in its tail.", "The empty d shell of Sr is projected on for the shares, and not for the counts.", "The d shell of Sr is wide enough to take in part of the neighbours' states, so its weight at the Fermi level can be too high."], "caution": "Some of these results are doubtful; see the notes after them.", "structure": {"cell": {"a": 4.543, "b": 8.222, "c": 15.57}, "sites": [["Sr", "2a", 0, 0, 0], ["Sr", "4j", 0.5, 0, 0.3777], ["Mg", "8l", 0, 0.3079, 0.3235], ["Ag", "4h", 0, 0.1841, 0.5], ["Ag", "4i", 0, 0, 0.2204]], "relaxed_in": "r²SCAN", "starting_structure": "a calculated one from the Alexandria database"}, "values": {"filled_shells": {"Ag 4d": {"electrons_per_atom": 9.9, "centre_eV": -5.17, "lower_mark_eV": -5.4, "upper_mark_eV": -4.8}}, "states_at_the_fermi_level_per_eV_per_atom": 0.5, "mean_states_per_eV_per_atom_in_ranges_from_the_fermi_level": {"−1.5 to 0 eV": 0.39, "−0.3 to 0 eV": 0.46, "0 to 0.3 eV": 0.52, "0 to 1.5 eV": 0.6}, "shares_at_the_fermi_level_percent": {"Sr 4d": 39, "Ag 4d": 2, "the rest": 59}, "states_at_the_fermi_level_per_eV_per_atom_of_its_element": {"Sr 4d": 0.73, "Ag 4d": 0.026}}, "ground_state": {"method": "r²SCAN", "program": "our DFT code", "energy_above_hull_meV_per_atom": 13, "magnetic_order": "none"}, "notes_on_the_results": {"notes": ["Within 1.5 eV of the Fermi level the density of states, per eV and atom and averaged over about 0.1 eV, is highest (0.76) at +0.65 eV. Within 1.5 eV of the Fermi level it is lowest (0.24) at the lower end of that range.", "The rest of the states lies in shells that aren't named, such as most elements' outer s, or in no orbital, as between the atoms. At the Fermi level it is so large that the named shells are a poor description. Most metals' empty p shells aren't projected on, so their neighbours' counts and shares take in part of that weight."]}, "run_times": {"this_property": ["Our DFT code, r²SCAN single point with density of states, 2 runs (11 atoms, 8×8×8 k-mesh, 15×15×15 k-mesh for the density of states): 63 to 74 s each on 16 vCPUs (AMD EPYC).", "Of these, the runs added for the analysis of the shells (methods run: r²SCAN) used 17 vCPU-minutes.", "Of these, the runs added for the analysis of the Fermi level (methods run: r²SCAN) used 20 vCPU-minutes.", "A calculation may also rest on runs that weren't added for it."]}}